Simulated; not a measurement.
{"formula": "ScTiO", "space_group": "P4/nmm", "property": "shifts of the vibrations at Γ with pressure", "method": {"name": "harmonic modes at Γ, from force constants by displacements in r²SCAN, in cells with 2% less and more volume, with the shape and atoms relaxed, in the same magnetic order", "program": "The DFT code, with our own scripts for the modes and their slopes", "known_error": "In our only test on a metal, Sb, the slope was nearly twice the measured one, while in 14 insulators without moments, half of 62 measured slopes, all under 10 cm⁻¹ per GPa, were met within 0.4."}, "notes": ["A Grüneisen parameter is −d ln ν/d ln V, and a slope is that times the frequency over the bulk modulus, both at zero pressure and 0 K.", "In our tests on 20 non-magnetic metals in r²SCAN, 1.5 times the k-points along each axis changed the highest line's Grüneisen parameter by 3% or less in 18, and by 10 and 14% in the other two.", "The magnetic order lowers the symmetry, and so splits some lines. Their means are given.", "In our tests, two codes' Grüneisen parameters differed by up to 0.15 for lines above 170 cm⁻¹, and mostly by up to 0.4 for those from 90 to 150, and none under 90 was compared.", "The k-points can move a metal's low modes far: in our tests a denser mesh raised one by half in one metal, and made a large imaginary one real in another.", "The remaining notes are on the crystal's structure and ground state.", "Without a U, r²SCAN can turn an insulating oxide or halide with moments into a metal.", "r²SCAN can give a metal moments that are too large, or that the real one lacks, and can choose the wrong order."], "caution": "Some of these results are doubtful; see the notes after them.", "values": {"highest_mode_slope_cm-1_per_GPa": 4.8, "highest_mode_gruneisen_parameter": 1.67, "least_gruneisen_parameter_of_modes_from_50_cm-1": 0.56, "modes": [{"frequency_cm-1": 174, "symmetry": "Eg", "allowed_in": "Raman", "gruneisen_parameter": 0.56, "slope_cm-1_per_GPa": 0.7, "kinetic_energy_and_motion": "Sc 67%, Ti 24%"}, {"frequency_cm-1": 182, "symmetry": "Eu", "allowed_in": "infrared", "gruneisen_parameter": 0.74, "slope_cm-1_per_GPa": 0.9, "kinetic_energy_and_motion": "Ti 56%, Sc 37%"}, {"frequency_cm-1": 219, "symmetry": "A2u", "allowed_in": "infrared", "gruneisen_parameter": 1.41, "slope_cm-1_per_GPa": 2.1, "kinetic_energy_and_motion": "Ti 50%, Sc 50%"}, {"frequency_cm-1": 227, "symmetry": "A1g", "allowed_in": "Raman", "gruneisen_parameter": 1.0, "slope_cm-1_per_GPa": 1.6, "kinetic_energy_and_motion": "Sc 63%, Ti 37%"}, {"frequency_cm-1": 277, "symmetry": "Eg", "allowed_in": "Raman", "gruneisen_parameter": 1.07, "slope_cm-1_per_GPa": 2.0, "kinetic_energy_and_motion": "Ti 75%, Sc 25%"}, {"frequency_cm-1": 292, "symmetry": "A1g", "allowed_in": "Raman", "gruneisen_parameter": 1.0, "slope_cm-1_per_GPa": 2.0, "kinetic_energy_and_motion": "Ti 60%, Sc 35%"}, {"frequency_cm-1": 392, "symmetry": "Eu", "allowed_in": "infrared", "gruneisen_parameter": 2.36, "slope_cm-1_per_GPa": 6.3, "kinetic_energy_and_motion": "O 78%, Sc 22%; stretches Sc–O"}, {"frequency_cm-1": 404, "symmetry": "Eg", "allowed_in": "Raman", "gruneisen_parameter": 2.09, "slope_cm-1_per_GPa": 5.8, "kinetic_energy_and_motion": "O 91%; stretches Sc–O"}, {"frequency_cm-1": 412, "symmetry": "A2u", "allowed_in": "infrared", "gruneisen_parameter": 1.79, "slope_cm-1_per_GPa": 5.0, "kinetic_energy_and_motion": "O 85%; stretches Sc–O and Ti–O"}, {"frequency_cm-1": 425, "symmetry": "A1g", "allowed_in": "Raman", "gruneisen_parameter": 1.67, "slope_cm-1_per_GPa": 4.8, "kinetic_energy_and_motion": "O 95%; stretches Ti–O and Sc–O"}], "bulk_modulus_GPa": 147, "percent_change_of_axes_for_1_percent_of_volume": {"a": 0.35, "c": 0.29}}, "structure": {"origin_choice": 2, "cell": {"a": 3.191, "c": 7.862}, "sites": [["Sc", "2c", 0.25, 0.25, 0.1511], ["Ti", "2c", 0.25, 0.25, 0.5936], ["O", "2c", 0.25, 0.25, 0.872]], "relaxed_in": "r²SCAN", "starting_structure": "a calculated one from the Alexandria database"}, "ground_state": {"method": "r²SCAN", "program": "dft", "energy_above_hull_meV_per_atom": 29, "magnetic_order": "antiferromagnetic"}, "notes_on_the_results": {"notes": ["In frozen waves, with the same functional and other k-points, the mode nearest to the one at 277 cm⁻¹ lies at 264, so that frequency is doubtful.", "If it's really a metal, free electrons largely hide the infrared lines.", "Its harmonic spectrum, by frozen waves, has a mode of 67i cm⁻¹ at M, so the crystal may distort at 0 K, and all of this is for the undistorted structure. r²SCAN can invent an imaginary mode in a magnetic metal: in our test it gave a stable ferromagnet (hcp Co) a large one, in two programs.", "The remaining notes are on the crystal's structure and ground state.", "In its magnetic order, a distortion strains the crystal by up to 1.0%, which is averaged out in the structure that is given."]}, "run_times": {"this_property": ["r²SCAN relaxation in a fixed cell, 6 runs (12 atoms, 560 k-points, spin-polarised): from 18 s (2 steps) to 32 s (4 steps) on 16 vCPUs (AMD EPYC), summing to 2.6 min.", "r²SCAN finite-difference Γ-point phonons with their ground state, 3 runs (12 atoms, 560 k-points, spin-polarised): 7.0 to 26 min each on 16 vCPUs, summing to 42 min.", "Together these used 12 vCPU-hours."]}}